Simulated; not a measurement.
{"film": "amorphous In–Ga–Zn oxide (In:Ga:Zn = 2:1:1)", "defect": "an oxygen vacancy", "method": "Plane-wave PAW DFT in VASP 6.6.1, with the potentials In_d, Ga_d_GW, Zn, O and H, at 450 eV, in a periodic amorphous cell of about 72 metal atoms, made self-consistent at the one k-point (¼, ¼, ¼). Each run begins with a rough one in PBEsol, which in a charged cell gives a BRMIX warning, as it starts from neutral atoms. Every run is a single point at a structure that r²SCAN relaxed in our DFT code, in a cell that a learned potential had quenched. A defect's structure is a minimum from a search about one site. It needn't be the lowest there, nor its charge the stable one. The cell has one defect for about 100 O, and a uniform background cancels any charge. Its O are matched to the perfect film's by the least movement, which also names any vacant site, and a distance from the defect is from the nearest of that site and its H. r²SCAN and LAK are meta-GGAs, and HSE06 is a screened hybrid. A quadrupole coupling, as NMR sees it, is C_Q = eQV_zz/h, where V_zz is the largest principal value in size of the electric field gradient at the nucleus, with the atoms at rest and no spin. η is that tensor's asymmetry, from 0 to 1, and near 1 the sign of C_Q means little. Q is 2.85783 for ²H, −25.58 for ¹⁷O, 772 for ¹¹⁵In, 107 for ⁷¹Ga and 122 for ⁶⁷Zn, in mb (Pyykkö, Mol. Phys. 116, 1328, 2018), the last good to 8%. The cores are frozen, so their polarisation is left out. The atoms described are any H, any hydroxyl's O, the nearest metal to any H on metal and, where electrons are trapped, the nearby metal or pair of metals whose spheres gain most s electrons in r²SCAN. Beside an H, those must also match the metals that hold the electrons in our DFT code. If that leaves no O or no metal, the most changed one is added, which is that within 4 Å whose 1s level the defect moves most, up or down. In, Ga and Zn count as bonded to O within 2.65, 2.35 and 2.5 Å, and to H within 2.45, 2.2 and 2.25, and H to O within 1.3.", "film's_making": "The film is modelled by 8 cubic, periodic and stoichiometric cells of 171 atoms, with no surface and no hydrogen of their own. A learned potential cooled each from a melt, at 10 K/ps from 1,900 to 700 K, at no pressure. r²SCAN relaxed the cells to zero pressure, though a cube keeps a shear stress of about 1 GPa, and aged them: it put a vacancy (neutral, and +2) or a proton at each O, or a hydride beside each metal atom, relaxed, undid that and relaxed again, and kept any form that was over 0.04 eV lower with no O–O or metal–metal bond. A wider search can still find lower ones. A sputtered or ALD film isn't made so, and its structure may differ.", "known_errors": "Against PySCF's r²SCAN with all electrons in 11 small molecules, the gradients at In, Ga and Zn were on average 10 to 12% too small with the usual potentials, and 2 to 4% with semicore ones, which free the next s and p shells. With either they were about 4% too small at O, and 3% too large at H. In four cells of amorphous InGaZnO₄, semicore potentials raised In's by 10%, Ga's by 9% and Zn's by 4%. No value here is corrected for that. In five defects' cells with the usual potentials, a cutoff of 600 eV or four k-points moved an element's in r²SCAN by under 1% on average. No larger cell was tried, and no second code has repeated a film.", "lab_check": "Against seven measured couplings of Zn, Ga and O in crystalline oxides and hydroxides, r²SCAN's median miss was 20%, which misses our bar of 15%, LAK's 20% and HSE06's 18%. r²SCAN's were 20 to 26% too small at three Ga, 43% at the one Zn, and up to 17% too large at three O. With semicore potentials, which we tried afterwards, its median miss was 18%. We found none at In or H, or in a film.", "series": "Quadrupole couplings: oxygen vacancies in amorphous In–Ga–Zn oxide (In:Ga:Zn = 2:1:1)", "cell": {"name": "cell 3, site 80, from a later search", "atoms_with_no_defect": "In36 Ga18 Zn18 O99", "side_Å": 13.0, "film's_density_g/cm³": 6.1}, "charge": "+2", "metals_about_the_vacant_site_in_the_perfect_film": "InGa2", "atoms_within_4_Å_of_the_defect_or_described_below,_by_their_numbers_in_this_cell,_xyz_in_Å": "the vacant site: 0.00 0.00 0.00; Ga 52: -0.44 -1.58 0.31; O 162: 1.25 -0.93 0.83; O 90: -1.96 -0.48 0.77; Ga 37: 1.81 0.86 0.93; O 110: 0.39 2.01 0.94; In 6: -1.61 1.63 0.10; O 133: -1.27 -2.00 -1.29; O 146: 2.42 1.04 -0.87; O 169: 1.49 -2.24 -1.45; Zn 68: 2.77 -0.92 -1.04; O 94: -2.61 0.60 -1.62; O 150: -0.53 2.77 -1.38; In 28: 0.02 -1.59 -2.93; O 113: -0.32 -3.02 1.39; O 122: -0.04 0.42 -3.34; O 99: -1.94 1.85 2.27; In 16: 1.26 1.97 -2.74; In 35: -3.29 -1.37 -0.80; In 24: -2.31 -0.25 2.88; O 100: -0.48 -0.67 3.77; In 15: 1.76 -3.16 1.39; O 75: 3.11 1.09 2.16; Zn 69: -1.86 1.04 -3.32", "about_this_form": ["The film doesn't go back once this defect is undone, so its changes include a lasting rearrangement."], "nuclei": [{"nucleus": "¹⁷O of atom 94", "is": "the most changed O within 4 Å", "neighbours_(and_how_many_O_each_metal_has)": "Ga at 1.85 Å (4 O), Zn at 1.91 Å (4 O), In at 2.23 Å (5 O), In at 2.24 Å (6 O)", "from_the_defect_Å": 3.13, "in_the_perfect_film": "Ga at 1.80 Å (4 O), Zn at 1.88 Å (4 O), In at 2.17 Å (6 O)", "moved_from_there_Å": 0.26, "in_the_perfect_film_in_r²SCAN": {"C_Q_MHz": 3.85, "η": 0.33}, "C_Q_MHz": {"r²SCAN": 0.95, "LAK": 0.9, "HSE06": 0.93}, "η": {"r²SCAN": 0.93, "LAK": 0.99, "HSE06": 0.96}}, {"nucleus": "⁷¹Ga of atom 52", "is": "the most changed metal within 4 Å", "neighbours": "O at 1.80, 1.85, 1.89 and 1.93 Å; nearest metal In at 2.92 Å", "from_the_defect_Å": 1.67, "in_the_perfect_film": "O at 1.80, 1.82, 1.84 and 1.90 Å; nearest metal In at 3.05 Å", "moved_from_there_Å": 0.55, "in_the_perfect_film_in_r²SCAN": {"C_Q_MHz": 17.3, "η": 0.57}, "C_Q_MHz": {"r²SCAN": -20.7, "LAK": -20.7, "HSE06": -21.4}, "η": {"r²SCAN": 0.96, "LAK": 0.96, "HSE06": 0.95}}], "other_atoms_within_4_Å": {"columns": "the atom (and its neighbours), its distance from the defect in Å, C_Q in MHz in the perfect film in r²SCAN, the same here in r²SCAN, LAK and HSE06, and η here in r²SCAN", "rows": ["O 162 (InGa2Zn, was InGaZn) 1.77 6.54 5.49 5.21 5.63 0.30", "O 90 (In3Ga, was In2Ga) 2.16 4.13 -1.54 -1.67 -1.42 0.42", "Ga 37 (4 O, was 5 O) 2.21 -12.2 -13.6 -13.7 -14.3 0.93", "O 110 (In3Ga) 2.25 3.22 -2.98 -2.84 -3.08 0.92", "In 6 (6 O) 2.29 -93 214 211 226 0.37", "O 133 (In3Ga) 2.70 4.81 4.09 3.78 4.30 0.38", "O 146 (In2GaZn) 2.78 1.78 2.23 2.10 2.36 0.42", "O 169 (In2Zn, was In3Zn) 3.06 -0.99 1.73 1.66 1.76 0.50", "Zn 68 (4 O) 3.10 22.7 45.6 46.5 46.1 0.46", "O 150 (In4) 3.13 1.74 -2.49 -2.33 -2.63 0.40", "In 28 (5 O) 3.33 -227 108 107 114 0.85", "O 113 (In2Ga) 3.34 5.61 5.35 4.91 5.65 0.32", "O 122 (In2Zn, was In3Zn) 3.37 -2.03 3.15 2.83 3.39 0.58", "O 99 (In4) 3.51 2.61 2.50 2.27 2.69 0.32", "In 16 (6 O) 3.60 173 -170 -169 -180 0.82", "In 35 (5 O, was 6 O) 3.65 305 339 332 359 0.59", "In 24 (5 O) 3.70 -71 124 122 131 0.36", "O 100 (InGaZn) 3.86 5.70 4.44 4.04 4.63 0.15", "In 15 (5 O, was 6 O) 3.88 155 283 278 301 0.90", "O 75 (InGaZn) 3.94 5.76 5.96 5.52 6.16 0.59", "Zn 69 (4 O) 3.94 21.4 22.0 22.4 22.3 0.07"]}, "run_times": ["r²SCAN ground state, with core levels and field gradients, in VASP, 2 runs (170 to 171 atoms): 623 to 799 s each on 16 vCPUs (AMD EPYC, Intel Xeon).", "LAK ground state, with core levels and field gradients, in VASP (170 atoms): 1,069 s on 16 vCPUs (AMD EPYC).", "HSE06 ground state, with core levels and field gradients, in VASP (170 atoms): 5,553 s on 16 vCPUs (AMD EPYC)."]}